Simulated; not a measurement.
{"series": "Adatoms on bare α-quartz SiO₂(0001), closed by siloxane bridges", "what_changes": "the adatom", "about": "These values are gathered from the members' own records, and the series may have further members that aren't given here. A pair of members is compared in the methods that have both. The methods disagree on it if two put it in opposite orders, each by more than any stated margin, and it's otherwise too close to tell if one is within that margin. Signs are counted likewise. A percentage is null where the mean size is within the margin. Agreement between methods doesn't show that they're right.", "quantities": [{"quantity": "barrier for hopping, in the easiest direction, in eV", "methods_and_checks": ["Plane-wave PAW in the DFT code. Sites and paths were searched on a learned potential that was corrected to each member's first method, and were converged in every semilocal one, while any hybrid's values are single points. A barrier for hopping is the highest saddle on the lowest route that was found from the adatom's lowest site to a copy of it, less that site's energy. On flat faces, mostly of metals, r²SCAN+rVV10's barriers have a median error of 26% against 87 measurements, which misses our mark of 20%. Only 9 of them weren't on metals."], "members": [{"member": "H", "note": "Its own record lists a doubt.", "r²SCAN+rVV10": 0.01, "rev-vdW-DF2": 0.005, "PBEsol": 0.002}, {"member": "N", "note": "Its own record lists a doubt, and the adatom is only metastable on the surface.", "r²SCAN+rVV10": 0.013, "rev-vdW-DF2": 0.011, "PBEsol": 0.0, "HSE06": 0.001}, {"member": "Na", "note": "Its own record lists a doubt.", "r²SCAN+rVV10": 0.082, "rev-vdW-DF2": 0.142}, {"member": "Mg", "r²SCAN+rVV10": 0.013, "rev-vdW-DF2": 0.014, "PBEsol": 0.005, "HSE06": 0.003}, {"member": "Al", "note": "Its own record lists a doubt.", "r²SCAN+rVV10": 0.059, "rev-vdW-DF2": 0.059, "PBEsol": 0.075, "HSE06": 0.031}, {"member": "S", "note": "Its own record lists a doubt.", "r²SCAN+rVV10": 0.038, "rev-vdW-DF2": 0.032, "PBEsol": 0.01, "HSE06": 0.008}, {"member": "Cl", "note": "Its own record lists a doubt.", "r²SCAN+rVV10": 0.068, "rev-vdW-DF2": 0.092, "PBEsol": 0.119, "HSE06": 0.029}, {"member": "Ti", "note": "Its own record lists a doubt.", "PBEsol": 0.208}, {"member": "V", "note": "Its own record lists a doubt.", "PBEsol": 0.252}, {"member": "Fe", "note": "Its own record lists a doubt.", "r²SCAN+rVV10": 0.134, "rev-vdW-DF2": 0.066, "PBEsol": 0.111}, {"member": "Co", "note": "Its own record lists a doubt.", "r²SCAN+rVV10": 0.134, "rev-vdW-DF2": 0.073, "PBEsol": 0.094, "HSE06": 0.092}, {"member": "Cu", "note": "Its own record lists a doubt.", "r²SCAN+rVV10": 0.092, "rev-vdW-DF2": 0.026, "PBEsol": 0.061}, {"member": "Zn", "r²SCAN+rVV10": 0.02, "rev-vdW-DF2": 0.015, "PBEsol": 0.003}, {"member": "Ga", "note": "Its own record lists a doubt.", "r²SCAN+rVV10": 0.078, "rev-vdW-DF2": 0.063, "PBEsol": 0.07, "HSE06": 0.04}, {"member": "Ge", "note": "Its own record lists a doubt.", "r²SCAN+rVV10": 0.179, "rev-vdW-DF2": 0.153, "PBEsol": 0.194, "HSE06": 0.109}, {"member": "Y", "note": "Its own record lists a doubt.", "r²SCAN+rVV10": 0.1, "rev-vdW-DF2": 0.109, "PBEsol": 0.095, "HSE06": 0.01}, {"member": "Zr", "note": "Its own record lists a doubt.", "r²SCAN+rVV10": 0.132, "rev-vdW-DF2": 0.192, "PBEsol": 0.185, "HSE06": 0.016}, {"member": "Nb", "note": "Its own record lists a doubt.", "rev-vdW-DF2": 0.329}, {"member": "Pd", "note": "Its own record lists a doubt.", "r²SCAN+rVV10": 0.036, "rev-vdW-DF2": 0.065, "PBEsol": 0.064, "HSE06": 0.036}, {"member": "Ag", "note": "Its own record lists a doubt.", "r²SCAN+rVV10": 0.067, "rev-vdW-DF2": 0.029}, {"member": "In", "note": "Its own record lists a doubt.", "r²SCAN+rVV10": 0.07, "PBEsol": 0.057, "HSE06": 0.021}, {"member": "Ta", "note": "Its own record lists a doubt, and the adatom is only metastable on the surface. A rearranged structure has an adsorption energy of -2.83 eV in r²SCAN+rVV10.", "r²SCAN+rVV10": 0.178, "PBEsol": 0.209, "HSE06": 0.0}, {"member": "Re", "note": "Its own record lists a doubt.", "r²SCAN+rVV10": 0.032, "rev-vdW-DF2": 0.019, "PBEsol": 0.005}, {"member": "Ir", "note": "Its own record lists a doubt.", "r²SCAN+rVV10": 1.156, "rev-vdW-DF2": 1.114, "PBEsol": 1.481, "HSE06": 0.884}, {"member": "Au", "r²SCAN+rVV10": 0.053, "rev-vdW-DF2": 0.029, "PBEsol": 0.009}]}, {"quantity": "adsorption energy, in eV", "methods_and_checks": ["Plane-wave PAW in the DFT code. Sites and paths were searched on a learned potential that was corrected to each member's first method, and were converged in every semilocal one, while any hybrid's values are single points. An adsorption energy is from the clean slab and the free atom, and is negative where the atom binds. Against 26 measured adsorption energies of metal atoms, nearly all on metals, r²SCAN+rVV10's median error is 26% (0.53 eV; always guessing the measured median gives 15%), and it binds too strongly in 21. That misses our mark of 10%."], "members": [{"member": "H", "note": "Its own record lists a doubt.", "r²SCAN+rVV10": -0.049, "rev-vdW-DF2": -0.052, "PBEsol": -0.004, "HSE06+D3(BJ)": -0.034}, {"member": "B", "note": "Its own record lists a doubt, and the adatom is only metastable on the surface. A rearranged structure has an adsorption energy of -3.19 eV in r²SCAN+rVV10.", "r²SCAN+rVV10": -1.686, "rev-vdW-DF2": -1.685, "PBEsol": -2.02, "HSE06+D3(BJ)": -1.706}, {"member": "C", "note": "Its own record lists a doubt, and the adatom is only metastable on the surface.", "r²SCAN+rVV10": -1.038, "rev-vdW-DF2": -1.299, "PBEsol": -1.705, "HSE06+D3(BJ)": -1.107}, {"member": "N", "note": "Its own record lists a doubt, and the adatom is only metastable on the surface.", "r²SCAN+rVV10": -0.074, "rev-vdW-DF2": -0.074, "PBEsol": -0.01, "HSE06+D3(BJ)": -0.079}, {"member": "F", "note": "Its own record lists a doubt, and the adatom is only metastable on the surface. A rearranged structure has an adsorption energy of -2.11 eV in r²SCAN+rVV10.", "r²SCAN+rVV10": -1.788, "rev-vdW-DF2": -1.973, "PBEsol": -1.917, "HSE06+D3(BJ)": -1.527}, {"member": "Na", "note": "Its own record lists a doubt.", "r²SCAN+rVV10": -0.182, "rev-vdW-DF2": -0.274, "PBEsol": -0.189}, {"member": "Mg", "r²SCAN+rVV10": -0.105, "rev-vdW-DF2": -0.123, "PBEsol": -0.031, "HSE06+D3(BJ)": -0.256}, {"member": "Al", "note": "Its own record lists a doubt.", "r²SCAN+rVV10": -0.234, "rev-vdW-DF2": -0.25, "PBEsol": -0.166, "HSE06+D3(BJ)": -0.399}, {"member": "P", "note": "Its own record lists a doubt.", "r²SCAN+rVV10": -0.111, "rev-vdW-DF2": -0.123, "PBEsol": -0.015, "HSE06+D3(BJ)": -0.175}, {"member": "S", "note": "Its own record lists a doubt.", "r²SCAN+rVV10": -0.169, "rev-vdW-DF2": -0.163, "PBEsol": -0.058, "HSE06+D3(BJ)": -0.197}, {"member": "Cl", "note": "Its own record lists a doubt.", "r²SCAN+rVV10": -0.216, "rev-vdW-DF2": -0.239, "PBEsol": -0.18, "HSE06+D3(BJ)": -0.186}, {"member": "Ti", "note": "Its own record lists a doubt.", "r²SCAN+rVV10": -0.383, "rev-vdW-DF2": -0.473, "PBEsol": -0.46, "HSE06+D3(BJ)": -0.255}, {"member": "V", "note": "Its own record lists a doubt.", "r²SCAN+rVV10": -0.377, "rev-vdW-DF2": -0.413, "PBEsol": -0.339, "HSE06+D3(BJ)": -0.38}, {"member": "Cr", "note": "Its own record lists a doubt.", "r²SCAN+rVV10": -0.169, "rev-vdW-DF2": -0.161, "PBEsol": -0.042, "HSE06+D3(BJ)": -0.323}, {"member": "Mn", "note": "Its own record lists a doubt.", "r²SCAN+rVV10": -0.126, "rev-vdW-DF2": -0.128, "PBEsol": -0.034, "HSE06+D3(BJ)": -0.31}, {"member": "Fe", "note": "Its own record lists a doubt.", "r²SCAN+rVV10": -0.277, "rev-vdW-DF2": -0.194, "PBEsol": -0.161, "HSE06+D3(BJ)": -0.153}, {"member": "Co", "note": "Its own record lists a doubt.", "r²SCAN+rVV10": -0.339, "rev-vdW-DF2": -0.207, "PBEsol": -0.204, "HSE06+D3(BJ)": -0.193}, {"member": "Cu", "note": "Its own record lists a doubt.", "r²SCAN+rVV10": -0.259, "rev-vdW-DF2": -0.133, "PBEsol": -0.104}, {"member": "Zn", "r²SCAN+rVV10": -0.107, "rev-vdW-DF2": -0.1, "PBEsol": -0.02, "HSE06+D3(BJ)": -0.235}, {"member": "Ga", "note": "Its own record lists a doubt.", "r²SCAN+rVV10": -0.262, "rev-vdW-DF2": -0.255, "PBEsol": -0.164, "HSE06+D3(BJ)": -0.397}, {"member": "Ge", "note": "Its own record lists a doubt.", "r²SCAN+rVV10": -0.382, "rev-vdW-DF2": -0.353, "PBEsol": -0.293, "HSE06+D3(BJ)": -0.436}, {"member": "Y", "note": "Its own record lists a doubt.", "r²SCAN+rVV10": -0.305, "rev-vdW-DF2": -0.299, "PBEsol": -0.23, "HSE06+D3(BJ)": -0.436}, {"member": "Zr", "note": "Its own record lists a doubt.", "r²SCAN+rVV10": -0.445, "rev-vdW-DF2": -0.464, "PBEsol": -0.491, "HSE06+D3(BJ)": -0.492}, {"member": "Nb", "note": "Its own record lists a doubt.", "r²SCAN+rVV10": -0.535, "rev-vdW-DF2": -0.534, "PBEsol": -0.47, "HSE06+D3(BJ)": -0.594}, {"member": "Mo", "note": "Its own record lists a doubt.", "r²SCAN+rVV10": -0.187, "rev-vdW-DF2": -0.181, "PBEsol": -0.038, "HSE06+D3(BJ)": -0.354}, {"member": "Rh", "note": "Its own record lists a doubt, and the adatom is only metastable on the surface.", "PBEsol": -1.317}, {"member": "Pd", "note": "Its own record lists a doubt.", "r²SCAN+rVV10": -0.575, "rev-vdW-DF2": -0.418, "PBEsol": -0.511, "HSE06+D3(BJ)": -0.405}, {"member": "Ag", "note": "Its own record lists a doubt.", "r²SCAN+rVV10": -0.226, "rev-vdW-DF2": -0.139, "PBEsol": -0.041, "HSE06+D3(BJ)": -0.259}, {"member": "In", "note": "Its own record lists a doubt.", "r²SCAN+rVV10": -0.289, "rev-vdW-DF2": -0.266, "PBEsol": -0.147, "HSE06+D3(BJ)": -0.442}, {"member": "Sn", "note": "Its own record lists a doubt.", "r²SCAN+rVV10": -0.372, "rev-vdW-DF2": -0.327, "PBEsol": -0.227, "HSE06+D3(BJ)": -0.456}, {"member": "Sb", "note": "Its own record lists a doubt.", "r²SCAN+rVV10": -0.138, "rev-vdW-DF2": -0.144, "PBEsol": -0.018, "HSE06+D3(BJ)": -0.249}, {"member": "Ta", "note": "Its own record lists a doubt, and the adatom is only metastable on the surface. A rearranged structure has an adsorption energy of -2.83 eV in r²SCAN+rVV10.", "r²SCAN+rVV10": -0.338, "rev-vdW-DF2": -0.248, "PBEsol": -0.257, "HSE06+D3(BJ)": -0.366}, {"member": "W", "note": "Its own record lists a doubt.", "r²SCAN+rVV10": -0.215, "PBEsol": -0.052, "HSE06+D3(BJ)": -0.365}, {"member": "Re", "note": "Its own record lists a doubt.", "r²SCAN+rVV10": -0.162, "rev-vdW-DF2": -0.142, "PBEsol": -0.032, "HSE06+D3(BJ)": -0.35}, {"member": "Os", "note": "Its own record lists a doubt, and the adatom is only metastable on the surface. A rearranged structure has an adsorption energy of -1.09 eV in r²SCAN+rVV10.", "r²SCAN+rVV10": -0.602, "rev-vdW-DF2": -0.732, "PBEsol": -1.424, "HSE06+D3(BJ)": -0.439}, {"member": "Ir", "note": "Its own record lists a doubt.", "r²SCAN+rVV10": -0.986, "rev-vdW-DF2": -1.141, "PBEsol": -1.843, "HSE06+D3(BJ)": -0.76}, {"member": "Au", "r²SCAN+rVV10": -0.277, "rev-vdW-DF2": -0.169, "PBEsol": -0.069, "HSE06+D3(BJ)": -0.259}, {"member": "Pb", "note": "Its own record lists a doubt.", "r²SCAN+rVV10": -0.385, "rev-vdW-DF2": -0.328, "PBEsol": -0.214, "HSE06+D3(BJ)": -0.477}], "agreement": {"margin": 0.02, "all methods": {"on_each_member's_sign": {"agree": 32, "disagree": 0, "too_close_to_tell": 5}, "on_each_pair's_order": {"agree": 445, "disagree": 114, "too_close_to_tell": 107}}, "r²SCAN+rVV10 against PBEsol": {"on_each_member's_sign": {"agree": 32, "disagree": 0, "too_close_to_tell": 5}, "on_each_pair's_order": {"agree": 557, "disagree": 19, "too_close_to_tell": 90}, "mean_difference": -0.00514, "mean_absolute_difference_as_percent_of_the_mean_size": 42.8, "mean_absolute_difference_in_changes_between_members_as_percent_of_their_mean_size": 41.6}, "rev-vdW-DF2 against PBEsol": {"on_each_member's_sign": {"agree": 31, "disagree": 0, "too_close_to_tell": 5}, "on_each_pair's_order": {"agree": 533, "disagree": 18, "too_close_to_tell": 79}, "mean_difference": -0.00211, "mean_absolute_difference_as_percent_of_the_mean_size": 32.6, "mean_absolute_difference_in_changes_between_members_as_percent_of_their_mean_size": 31.7}, "HSE06+D3(BJ) against PBEsol": {"on_each_member's_sign": {"agree": 30, "disagree": 0, "too_close_to_tell": 5}, "on_each_pair's_order": {"agree": 418, "disagree": 82, "too_close_to_tell": 95}, "mean_difference": -0.0333, "mean_absolute_difference_as_percent_of_the_mean_size": 61.7, "mean_absolute_difference_in_changes_between_members_as_percent_of_their_mean_size": 60.3}}}, {"quantity": "barrier for hopping, in any other direction, in eV", "methods_and_checks": ["Plane-wave PAW in the DFT code. Sites and paths were searched on a learned potential that was corrected to each member's first method, and were converged in every semilocal one, while any hybrid's values are single points. A barrier for hopping is the highest saddle on the lowest route that was found from the adatom's lowest site to a copy of it, less that site's energy. On flat faces, mostly of metals, r²SCAN+rVV10's barriers have a median error of 26% against 87 measurements, which misses our mark of 20%. Only 9 of them weren't on metals."], "members": [{"member": "N", "note": "Its own record lists a doubt, and the adatom is only metastable on the surface.", "r²SCAN+rVV10": 0.018, "rev-vdW-DF2": 0.016, "PBEsol": 0.005}, {"member": "Al", "note": "Its own record lists a doubt.", "r²SCAN+rVV10": 0.068, "rev-vdW-DF2": 0.067, "PBEsol": 0.076, "HSE06": 0.036}, {"member": "Cl", "note": "Its own record lists a doubt.", "r²SCAN+rVV10": 0.076, "rev-vdW-DF2": 0.096, "PBEsol": 0.119, "HSE06": 0.032}, {"member": "Ti", "note": "Its own record lists a doubt.", "PBEsol": 0.229}, {"member": "V", "note": "Its own record lists a doubt.", "PBEsol": 0.264}, {"member": "Fe", "note": "Its own record lists a doubt.", "r²SCAN+rVV10": 0.145, "rev-vdW-DF2": 0.074, "PBEsol": 0.117}, {"member": "Co", "note": "Its own record lists a doubt.", "r²SCAN+rVV10": 0.154, "rev-vdW-DF2": 0.088, "PBEsol": 0.101, "HSE06": 0.093}, {"member": "Cu", "note": "Its own record lists a doubt.", "r²SCAN+rVV10": 0.095, "PBEsol": 0.061}, {"member": "Zn", "r²SCAN+rVV10": 0.024, "rev-vdW-DF2": 0.018, "PBEsol": 0.005}, {"member": "Ge", "note": "Its own record lists a doubt.", "r²SCAN+rVV10": 0.191, "rev-vdW-DF2": 0.165, "PBEsol": 0.203, "HSE06": 0.119}, {"member": "Y", "note": "Its own record lists a doubt.", "r²SCAN+rVV10": 0.12, "rev-vdW-DF2": 0.112, "PBEsol": 0.127, "HSE06": 0.095}, {"member": "Zr", "note": "Its own record lists a doubt.", "r²SCAN+rVV10": 0.155, "rev-vdW-DF2": 0.217, "PBEsol": 0.208, "HSE06": 0.043}, {"member": "Nb", "note": "Its own record lists a doubt.", "PBEsol": 0.393}, {"member": "Re", "note": "Its own record lists a doubt.", "r²SCAN+rVV10": 0.037, "rev-vdW-DF2": 0.024, "PBEsol": 0.009}, {"member": "Au", "r²SCAN+rVV10": 0.064, "rev-vdW-DF2": 0.032, "PBEsol": 0.015, "HSE06": 0.002}]}]}